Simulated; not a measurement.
{"formula": "Rb3(B12H12)I", "space_group": "R-3m", "property": "effective masses", "method": {"name": "r²SCAN without spin–orbit coupling or phonons, as the bare bands' conductivity masses, averaged over each edge's carriers at 300 K", "program": "The DFT code and BoltzTraP2 26.3.1", "known_error": "In our tests against HSE06 with spin–orbit coupling, r²SCAN's mean masses were 8% off for the electrons of 12 semiconductors and 13% off for the holes of nine, which were mostly too light."}, "notes": ["A carrier's mass is the harmonic mean over directions.", "The distance to the next band is the least at one k-point, among the states within 0.1 eV of the edge.", "Spin–orbit coupling on its heavy atoms can change the masses markedly.", "Coordinates of k are in the reciprocal axes of the conventional cell.", "The remaining notes are on the crystal's structure and ground state.", "The gap in r²SCAN is typically 20 to 30% too narrow, by our tests.", "With spin–orbit coupling a gap in r²SCAN is usually too narrow, so it needn't be nearer the real one than the gap without."], "caution": "Some of these results are doubtful; see the notes after them.", "structure": {"cell": {"a": 10.406, "c": 11.498}, "sites": [["Rb", "9d", 0.5, 0, 0.5], ["B", "18h", 0.0568, 0.9432, 0.3832], ["B", "18h", 0.0921, 0.9079, 0.5277], ["H", "18h", 0.0972, 0.9028, 0.3006], ["H", "18h", 0.1574, 0.8426, 0.5483], ["I", "3a", 0, 0, 0]], "relaxed_in": "r²SCAN", "starting_structure": "a calculated one from the Materials Project"}, "values": {"electron_mass_mₑ": 0.43, "electron_masses_by_direction_mₑ": {"in the ab plane": 0.4, "along c": 0.51}, "electron_density_of_states_mass_mₑ": 0.42, "effective_density_of_conduction_states_at_300_K_per_cm3": 7e+18, "conduction_bottom_at": "Γ", "distance_to_the_next_conduction_band_eV": 0.66, "hole_mass_mₑ": 2.7, "hole_masses_by_direction_mₑ": {"in the ab plane": 2.6, "along c": 2.8}, "hole_density_of_states_mass_mₑ": 9.6, "effective_density_of_valence_states_at_300_K_per_cm3": 7.4e+20, "valence_top_at": "zone-boundary point k = (0.5, 0, 0.5)", "distance_to_the_next_valence_band_eV": 0.0}, "ground_state": {"method": "r²SCAN", "program": "dft", "energy_above_hull_meV_per_atom": 2, "magnetic_order": "none"}, "notes_on_the_results": {"notes": ["HSE06 puts the valence top near k = (0.22, 0.22, 0), so the holes' masses may differ from these."]}, "run_times": {"this_property": ["r²SCAN single point with band energies, 5 runs (28 atoms, 32 k-points): from 6 s (bands at 26 k-points) to 23 s (bands at 320 k-points) on 16 vCPUs, summing to 77 s.", "r²SCAN single point with band energies (28 atoms, 32 k-points, bands at 10 k-points): 6 s on 4 vCPUs (AMD EPYC).", "BoltzTraP2, band interpolation and Boltzmann transport (28 atoms, 4 bands, 425 irreducible k-points): 14 s on 4 vCPUs (AMD EPYC).", "Together these used 22 vCPU-minutes."]}}